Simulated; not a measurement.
{"formula": "Rb2MnS3", "space_group": "Cmce", "property": "relaxed structure and formation energy", "method": {"name": "r²SCAN+rVV10", "program": "dft", "known_error": "On compounds with a large volume per atom in our tests, it missed measured formation enthalpies by 0.06 eV per atom and volumes by 1.7% on average. Its competing phases and elements may have used any of our builds. Put on one zero, their energies agreed within 0.13 meV per atom in nine of ten, but about one magnetic run in fifty ended in another state."}, "notes": ["A learned potential took the relaxation's first steps, and DFT finished it. No distortion of lower symmetry was looked for, except any that an order of spins or orbitals brings, so the crystal may be unstable against one.", "The hull is built from a list of measured and predicted phases of these elements, in the same method. Most of those were relaxed by a learned potential and then loosely by DFT, which in a few left the potential's cell as it was.", "In our tests the cohesive energies of 22 transition metals missed by 0.4 eV per atom on average, and a compound carries its elements' errors in proportion.", "A label such as Rb1 counts that element's sites, in the structure's order.", "The formation energy is relative to bcc Rb, antiferromagnetic δ-Mn (lower in r²SCAN+rVV10 than its usual form) and orthorhombic S₈.", "Our list of phases has no other structure of this formula, so none was compared.", "r²SCAN+rVV10 can choose the wrong magnetic order, or give one to a crystal that really has none."], "caution": "Some of these results are doubtful; see the notes after them.", "structure": {"cell": {"a": 6.869, "b": 13.058, "c": 15.683}, "sites": [["Rb", "8f", 0, 0.0695, 0.1531], ["Rb", "8f", 0, 0.1401, 0.5718], ["Mn", "8f", 0, 0.2571, 0.3341], ["S", "8e", 0.25, 0.2966, 0.25], ["S", "8f", 0, 0.0981, 0.3625], ["S", "8f", 0, 0.1535, 0.9473]], "relaxed_in": "r²SCAN+rVV10", "before_relaxation": {"source": "a calculated one from the Alexandria database", "space_group": "Cmce", "cell": {"a": 6.973, "b": 13.574, "c": 15.82}, "sites": [["Rb", "8f", 0, 0.0657, 0.1505], ["Rb", "8f", 0, 0.1422, 0.5729], ["Mn", "8f", 0, 0.2498, 0.3323], ["S", "8e", 0.25, 0.2845, 0.25], ["S", "8f", 0, 0.0967, 0.3628], ["S", "8f", 0, 0.1597, 0.9424]]}}, "values": {"formation_energy_eV_per_atom": -1.101, "energy_above_hull_meV_per_atom": 78, "cohesive_energy_eV_per_atom": 3.49, "band_gap_eV": 0.19, "gap_is_direct": false, "least_direct_gap_eV": 0.29, "density_g_per_cm3": 3.04, "volume_Å3_per_atom": 29.31, "magnetic_order": "ferromagnetic", "kind_of_order_is_decided_in_this_method": true, "net_moment_μB_per_formula_unit": 3.0, "dimensions_of_bonding": 3, "is_polar": false, "nearest_neighbours_Å": {"Mn–S": 2.12, "Rb–S": 3.28}, "neighbours": {"Rb1": "7 S at 3.31 to 3.75 Å and 1 Mn at 3.75 Å [2 more S at 4.24 Å]", "Rb2": "7 S at 3.28 to 3.45 Å", "Mn": "4 S (2 at 2.12 and 2 at 2.23 Å) [MnS₄ tetrahedron, angles 101 to 112°]", "S1": "2 Mn at 2.23 Å (153° apart) and 4 Rb (2 at 3.38 and 2 at 3.75 Å)", "S2": "1 Mn at 2.12 Å and 5 Rb at 3.28 to 3.46 Å", "S3": "1 Mn at 2.12 Å and 5 Rb at 3.31 to 3.45 Å"}, "shortest_distances_of_other_pairs_Å": {"Rb–Rb": 4.0}, "lowest_mixture_of_other_formulas": [{"formula": "Rb2S3", "space_group": "Cmc2_1", "share_of_atoms": 0.417, "formation_energy_eV_per_atom": -0.976, "structure_is_from": "the Materials Project"}, {"formula": "Rb2Mn3S4", "space_group": "Ibam", "share_of_atoms": 0.375, "formation_energy_eV_per_atom": -1.315, "structure_is_from": "the Materials Project"}, {"formula": "Rb2MnS2", "space_group": "Ibam", "share_of_atoms": 0.208, "formation_energy_eV_per_atom": -1.339, "structure_is_from": "the Materials Project"}], "energy_above_that_mixture_meV_per_atom": 78}, "notes_on_the_results": {"notes": ["Through its 4 S, Mn shares corners with 2 Mn (Mn–S–Mn 153°). That count leaves out Rb.", "The band gap is indirect, from Γ to the zone-boundary point k = (0, 1, 0). Both edges of the gap belong to the majority spin. The least direct gap within one spin lies at the zone-boundary point k = (0, 1, 0). Here k is in the reciprocal axes of the conventional cell.", "Calculated moments can open a gap as narrow as this crystal's in one that is really a metal, as r²SCAN's do in TaSe₂, though a real gap may also be wider."]}, "run_times": {"relaxation_and_ground_state": ["The learned potential PET-OMat, first guess at the structure, which DFT may not use (24 atoms): 8 s on 4 vCPUs (AMD EPYC).", "r²SCAN+rVV10 single point, 20 runs (spin-polarised): from 12 s (24 atoms, 40 k-points, light settings) to 2.2 min (96 atoms, 12 k-points, light settings) on 16 vCPUs, summing to 13 min.", "r²SCAN+rVV10 single point (24 atoms, 30 k-points, light settings): 29 s on 4 vCPUs (Intel Xeon).", "r²SCAN+rVV10 relaxation (24 atoms, 30 k-points, spin-polarised, 5 steps): 50 s on 16 vCPUs (Intel Xeon).", "r²SCAN+rVV10 single point with band energies, 3 runs (24 atoms, 81 k-points, spin-polarised): from 57 s (bands at 10 k-points) to 1.9 min (bands at 15 k-points) on 16 vCPUs (Intel Xeon), summing to 4.5 min.", "Together these used 5.1 vCPU-hours."]}}